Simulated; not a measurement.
{"formula": "C3H2AgN3O2", "space_group": "P2_1/c", "property": "Bader charges", "method": {"name": "r²SCAN+rVV10, with Bader's analysis of the density", "program": "our DFT code", "known_error": "In our tests on over 100 crystals, our DFT code's and VASP's mean charges of an element differed by 0.01 e in the median, and by about 0.3 e at most, in perchlorates, where our DFT code's match a calculation with all the electrons."}, "notes": ["Sites are numbered by element in the order of the structure's list, and are given only where an element's atoms differ by 0.05 e or more.", "A Bader charge is not an oxidation state: in a salt it's usually smaller, and in an alloy it also counts how the atoms share the space.", "Our own script averages the atoms' charges, and gives any maximum of the density on a bond between two like atoms of a non-metal or metalloid to those atoms.", "The remaining notes are on the crystal's structure and ground state.", "r²SCAN+rVV10 puts Cu's and Ag's filled d levels too high, so such a compound's gap is typically 0.6 to 1.1 eV too narrow, and can close."], "values": {"mean_charges_e": {"Ag": 0.73, "C": 1.05, "O": -0.93, "N": -1.0, "H": 0.5}, "charges_of_unlike_sites_e": {"C1": 1.56, "C2": 0.64, "C3": 0.94, "O1": -1.23, "O2": -0.64, "N1": -0.43, "N2": -1.33, "N3": -1.25}, "mean_basin_volumes_Å3": {"Ag": 17.6, "C": 7.0, "O": 12.6, "N": 16.7, "H": 2.9}}, "structure": {"cell": {"a": 11.716, "b": 6.767, "c": 6.141, "beta": 95.77}, "sites": [["Ag", "4e", 0.0307, 0.2347, 0.401], ["C", "4e", 0.2172, 0.5677, 0.6811], ["C", "4e", 0.2402, 0.7172, 0.1876], ["C", "4e", 0.3521, 0.6375, 0.2141], ["O", "4e", 0.1155, 0.5085, 0.6539], ["O", "4e", 0.1661, 0.0889, 0.6735], ["N", "4e", 0.1497, 0.5997, 0.1676], ["N", "4e", 0.3054, 0.0557, 0.2049], ["N", "4e", 0.4423, 0.5659, 0.2356], ["H", "4e", 0.2875, 0.203, 0.1998], ["H", "4e", 0.3892, 0.0135, 0.2257]], "relaxed_in": "r²SCAN+rVV10", "starting_structure": "a measured one from the Crystallography Open Database"}, "ground_state": {"method": "r²SCAN+rVV10", "program": "our DFT code", "energy_above_hull_meV_per_atom": 408, "magnetic_order": "none"}, "run_times": {"this_property": ["Our DFT code, r²SCAN+rVV10 single point with Bader charges (44 atoms, 90 k-points): 28 s on 16 vCPUs (AMD EPYC)."]}}